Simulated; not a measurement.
{"formula": "KPrCr2O8", "space_group": "P-3m1", "property": "Bader charges", "method": {"name": "r²SCAN, with Bader's analysis of the density", "program": "our DFT code", "known_error": "In our tests on ten compounds of lanthanides with 4f in the core, our DFT code's charge on the lanthanide was 0.03 to 0.08 e higher than VASP's, and no other element's differed by more."}, "notes": ["Sites are numbered by element in the order of the structure's list, and are given only where an element's atoms differ by 0.05 e or more.", "A Bader charge is not an oxidation state: in a salt it's usually smaller, and in an alloy it also counts how the atoms share the space.", "Our own script averages the atoms' charges, and gives any maximum of the density on a bond between two like atoms of a non-metal or metalloid to those atoms.", "The remaining notes are on the crystal's structure and ground state.", "Pr is calculated as trivalent, with its 4f electrons held in the core, so their moment and levels are left out. Its PAW file is pslibrary's, regenerated with an added f projector that was set by agreement with VASP.", "Pr's filled 4f level can really lie above the anions' bands, and narrow the gap greatly.", "The gap in r²SCAN is usually too narrow, unless a real 4f level lies inside it."], "values": {"mean_charges_e": {"K": 0.9, "Pr": 2.35, "Cr": 2.21, "O": -0.96}, "charges_of_unlike_sites_e": {"O1": -0.78, "O2": -1.02}, "mean_basin_volumes_Å3": {"K": 20.5, "Pr": 18.6, "Cr": 7.3, "O": 19.3}}, "structure": {"cell": {"a": 5.81, "c": 7.614}, "sites": [["K", "1a", 0, 0, 0], ["Pr", "1b", 0, 0, 0.5], ["Cr", "2d", "1/3", "2/3", 0.2238], ["O", "2d", "1/3", "2/3", 0.0149], ["O", "6i", 0.1782, 0.8218, 0.2963]], "relaxed_in": "r²SCAN", "starting_structure": "a calculated one from the Alexandria database"}, "ground_state": {"method": "r²SCAN", "program": "our DFT code", "energy_above_hull_meV_per_atom": 22, "magnetic_order_without_4f_moments": "none"}, "notes_on_the_results": {"notes": ["The basins leave out 7% of the cell, where the density is under 0.001 electrons per bohr³."]}, "run_times": {"this_property": ["Our DFT code, r²SCAN single point with Bader charges (12 atoms, 240 k-points): 22 s on 4 vCPUs (Intel Xeon)."]}}